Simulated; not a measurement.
{"formula": "V2O2IBr", "space_group": "Pmm2", "property": "refractive index and optical absorption", "method": {"name": "r²SCAN+U+rVV10 by independent particles, moved to HSE06's gap, without excitons, local fields, phonons or spin–orbit coupling", "program": "dft", "known_error": "We have no test on magnets, and in our tests on 54 other crystals with direct gaps over 1.2 eV, it missed the refractive index measured below the gap by 3% on average."}, "notes": ["The shift exceeds the gap that it corrects, so the strength of the absorption near the edge is uncertain. Where that absorption is strong, the index is uncertain too, even at long wavelengths. In a magnet one shift for all transitions is crude, and those within an ion's own shell, which colour many such crystals, are missing. Its magnetic order, with its orbitals, has less symmetry than the given structure, and so adds to any difference between polarisations. Domains, or warmth, would average that part out. Local fields would lower the index and the absorption most for light polarised perpendicular to its layers. In our tests on four layered semiconductors, that index less the one within the layers was 0.2 to 0.6 too high, so a large birefringence may be half the real one, and a small one many times too small or of the wrong sign. If p, d or f levels of I form a band edge, spin–orbit coupling mixes them, which can brighten a weak or forbidden transition, though not one that parity forbids, and can shrink the spread between polarisations.", "HSE06 can hold up moments and open a false gap in a compound that is really a metal, as many with one d electron or a mixed valence are.", "The onsets share the error of HSE06's gap. In our tests on seven magnetic oxides of Ti or V, HSE06's gap was 0.9 to 2.2 eV wider than the measured one.", "The remaining notes are on the crystal's structure and ground state.", "In our tests on oxides, the gap in r²SCAN with a U missed measured ones by 0.5 eV on average, and was about as often too wide as too narrow.", "r²SCAN+U+rVV10 can choose the wrong magnetic order, or give one to a crystal that really has none."], "caution": "Some of these results are doubtful; see the notes after them.", "structure": {"cell": {"a": 3.512, "b": 3.785, "c": 8.728}, "sites": [["V", "1a", 0, 0, 0], ["V", "1d", 0.5, 0.5, 0.1994], ["O", "1b", 0, 0.5, 0.0616], ["O", "1c", 0.5, 0, 0.1371], ["I", "1b", 0, 0.5, 0.4365], ["Br", "1c", 0.5, 0, 0.7895]], "relaxed_in": "r²SCAN+U+rVV10 (U = 1 eV on V)", "starting_structure": "a calculated one from the Open Quantum Materials Database"}, "values": {"refractive_index_at_long_wavelengths": 2.23, "electronic_permittivity": 4.99, "refractive_index_at_589_nm": 2.44, "refractive_index_at_589_nm_by_polarisation": {"along a": 2.69, "along b": 2.25, "along c": 2.39}, "birefringence_at_long_wavelengths": 0.231, "birefringence_at_589_nm": 0.44, "abbe_number": null, "onset_of_direct_absorption_at_1_per_μm_eV": 2.07, "onset_above_band_gap_eV": 0.47, "onset_of_direct_absorption_at_10_per_μm_eV": 3.69, "direct_absorption_at_589_nm_per_μm": 1.8, "efficiency_of_an_ideal_solar_cell_0.5_μm_thick_by_direct_absorption_percent": 15.2}, "ground_state": {"method": "r²SCAN+U+rVV10", "program": "dft", "energy_above_hull_meV_per_atom": 43, "magnetic_order": "antiferromagnetic"}, "notes_on_the_results": {"notes": ["Every transition is moved up by 0.98 eV, which makes the least direct gap 1.75 eV, as in HSE06. The band gap in HSE06 is 1.60 eV, and without phonons nothing is absorbed between the two.", "The transition across r²SCAN+U+rVV10's least direct gap is forbidden or nearly so: its Kane energy 2|p|²/m is under 0.01 eV. No transition at that point up to 3.0 eV higher has a mean Kane energy of 1 eV.", "Direct absorption that is under 1 per μm, but can still matter in a thick piece, begins at the least direct gap of 1.75 eV.", "Some polarisation reaches 1 per μm at 2.03 eV, and at 2.42 eV all of them do, a spread of 0.39 eV. By axis, it is first reached at 2.03 eV along a, 2.42 eV along b and 2.37 eV along c.", "Up to 9 eV, the mean ε₂, smoothed by 0.1 eV, has peaks of 1.1 at 2.7 eV and 5.9 at 6.2 eV.", "Light of 589 nm lies above the direct gap, so the index there is the real part of a complex one, which we haven't tested and which can change fast with the wavelength. The mean index rises by 0.1100 from 656 to 486 nm, for an Abbe number of 13.1, which doesn't count, since the crystal absorbs at or near those wavelengths.", "The mean indices, the absorption, its onsets and the efficiency are from n and k averaged over the three principal polarisations, whose permittivities are the eigenvalues of the complex tensor. The electronic permittivity is the mean of those eigenvalues in the static limit, and so needn't be the mean index squared. At 589 nm the three polarisations have indices of 2.25, 2.39 and 2.69, and coefficients 4πk/λ of 0.16, 0.13 and 5.1 per μm. Where the polarisations differ much, a real film or powder can be far from their mean, depending on its grains' size and orientation.", "Sunlight (AM1.5G) offers 25.6 mA/cm² above the band gap of 1.60 eV, of which a film 500 nm thick on a mirror, with no reflection at its front, absorbs 12.9 by direct transitions. With only the radiative loss of a perfect absorber with that gap, a film's efficiency would be 15.2%. That is as uncertain as the absorption near the edge.", "The remaining notes are on the crystal's structure and ground state.", "In its magnetic order, a distortion shifts atoms by up to 0.02 Å, which is averaged out in the structure that is given."]}, "run_times": {"this_property": ["HSE06 single point with band energies (24 atoms, 3×3×3 k-mesh, bands at 7 k-points, spin-polarised): 2.5 min on 16 vCPUs (Intel Xeon).", "r²SCAN+U+rVV10 single point with independent-particle optics (24 atoms, 96 k-points, 48-point k-mesh for the optics, 254 bands, k·p interpolation between the k-points, spin-polarised): 6.8 min on 16 vCPUs (Intel Xeon).", "r²SCAN+U+rVV10 single point with independent-particle optics (24 atoms, 96 k-points, 1 k-point for the optics, 74 empty bands, spin-polarised): 1.7 min on 16 vCPUs (Intel Xeon).", "Together these used 2.9 vCPU-hours."]}}